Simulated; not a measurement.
{"formula": "Li2PbSnBr6", "space_group": "R3", "property": "Bader charges", "method": {"name": "r²SCAN+rVV10, with Bader's analysis of the density", "program": "our DFT code", "known_error": "In our tests on over 100 crystals, our DFT code's and VASP's mean charges of an element differed by 0.01 e in the median, and by about 0.3 e at most, in perchlorates, where our DFT code's match a calculation with all the electrons."}, "notes": ["A Bader charge is not an oxidation state: in a salt it's usually smaller, and in an alloy it also counts how the atoms share the space.", "Our own script averages the atoms' charges, and gives any maximum of the density on a bond between two like atoms of a non-metal or metalloid to those atoms.", "The values leave out spin–orbit coupling.", "The remaining notes are on the crystal's structure and ground state.", "Without spin–orbit coupling, the gap in r²SCAN+rVV10 of a halide of Tl or Pb is typically about 10% too narrow.", "With spin–orbit coupling a gap in r²SCAN+rVV10 is usually too narrow, so it needn't be nearer the real one than the gap without."], "structure": {"cell": {"a": 7.255, "c": 18.781}, "sites": [["Li", "3a", 0, 0, 0], ["Li", "3a", 0, 0, 0.4942], ["Pb", "3a", 0, 0, 0.1965], ["Sn", "3a", 0, 0, 0.6925], ["Br", "9b", 0.0063, 0.398, 0.7566], ["Br", "9b", 0.0093, 0.6067, 0.258]], "relaxed_in": "r²SCAN+rVV10", "starting_structure": "a calculated one from the Alexandria database"}, "values": {"mean_charges_e": {"Li": 0.91, "Pb": 1.22, "Sn": 1.21, "Br": -0.71}, "mean_basin_volumes_Å3": {"Li": 3.9, "Pb": 26.7, "Sn": 25.3, "Br": 37.5}}, "ground_state": {"method": "r²SCAN+rVV10", "program": "our DFT code", "energy_above_hull_meV_per_atom": 28, "magnetic_order": "none"}, "run_times": {"this_property": ["Our DFT code, r²SCAN+rVV10 single point with Bader charges (10 atoms, 5×5×5 k-mesh): 37 s on 4 vCPUs (Intel Xeon)."]}}